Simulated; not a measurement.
{"material": "P6₄22 TaSi₂(10-10) on Pm-3m VRh₃(110)", "family": "joints between two conductors", "design": {"substrate": "VRh3", "film": "TaSi2", "fit": 1}, "method": "One abrupt interface between two stoichiometric slabs in vacuum, at 0 K, with the film strained to the substrate. Indices are on the axes of each space group's standard setting. Each crystal was relaxed beforehand in r²SCAN+rVV10 in VASP. The learned potential PET-MAD ranked its faces and endings, and with D3 chose the arrangement, and but for magnetic metals and some other magnets set the film's thinning and inner displacements and each slab's far face, which DFT holds as they are. r²SCAN+rVV10 in our DFT code (PAW, 480 eV, dipole correction) relaxed up to 6 Å on each side of the interface, and the same atoms of each slab alone, for up to three pairs of endings. The values are those of the pair with the highest work of separation less the cost of its two cuts, which is the potential's less what the bare slabs gain in DFT.", "check_against_measurements": {"summary": "The works were compared with published values for 30 pairs. The 6 pairs of solid elements, whose values rest on estimated surface energies, were 0.27 J/m² off (root mean square), but the 24 of a metal on a carbide, nitride or boride, mostly measured as liquid drops and then raised by 28% (the median by which the solid metals' calculated surface energies exceed their liquids' measured surface tensions), were 1.3 J/m² too high on average, and their differences hardly beat predicting none (1.15 against 1.26 J/m²). The work functions of 41 faces, nearly all of elements, were 0.31 eV off, and 0.11 eV too low on average. Works between other compounds, and the distance, are unchecked. About a fifth of the library was added after this comparison: most of its magnets, ordered alloys and semimetals, every crystal of over 24 atoms, and those with Pr, Nd or a noble gas.", "properties": {"work of separation": {"bar": "missed, with an error in a change of 1.18 J/m², against a bar of 0.45 and 1.44 for predicting no change", "least_change_taken_as_resolved": "1.45 J/m²"}, "contact potential": {"bar": "missed, with an error in a change of 0.41 eV, against a bar of 0.30 and 0.82 for predicting no change", "least_change_taken_as_resolved": "0.45 eV"}}}, "warnings": ["Nothing tests how far the two crystals would react in time, or whether this interface could be grown. Other faces, endings or oxygen contents can give very different values."], "substrate": {"formula": "VRh3", "space_group": "Pm-3m", "lattice_lengths_A": [3.769, 3.769, 3.769], "face": "(110)", "cells_in_the_ending": 1, "outer_planes_before_relaxing": "Rh₂, VRh at 1.3 Å, Rh₂ at 2.7 Å", "on_the_relaxed_bare_face": "each element's outermost atom lies at a depth of 0.0 Å for Rh and 1.2 Å for V", "bare_work_function_eV": 4.32}, "film": {"formula": "TaSi2", "space_group": "P6_422", "lattice_lengths_A": [4.767, 4.767, 6.553], "face": "(10-10)", "cells_in_the_ending": 1, "outer_planes_before_relaxing": "Ta, Si₂ at 0.7 Å, Si at 1.3 Å, Ta₂ at 2.1 Å", "on_the_relaxed_bare_face": "each element's outermost atom lies at a depth of 0.0 Å for Ta and 0.3 Å for Si", "note": "The lattice lengths are the unstrained crystal's, and the bare levels the strained film's.", "bare_work_function_eV": 3.81}, "fit": "2 cells of TaSi₂(10-10) on 3 of VRh₃(110), with [0001] along [1-11], in 60.3 Å² and 114 atoms; the film is strained by −0.4% and −3.2% in the plane and +0.8% along its normal", "values": {"work_of_separation_J_per_m2": 5.67, "shortest_distance_across_A": 2.39, "contact_potential_eV": -0.51}, "standard_errors": {"work_of_separation_J_per_m2": 0.03, "contact_potential_eV": 0.37, "shortest_distance_across_A": 0.01}, "definitions": {"work_of_separation_J_per_m2": "The energy to part the interface into two relaxed slabs, with the film still strained.", "shortest_distance_across_A": "The shortest distance between an atom of the substrate and one of the film.", "contact_potential_eV": "The film's work function less the substrate's, on the bare faces that join.", "standard_errors": "Rough allowances for tied endings, a field in a slab, charge in r²SCAN's bands or a semimetal's gap on the k-mesh. They aren't statistical, and leave out the method's own error."}, "search": ["the learned potential PET-MAD, with D3's dispersion, relaxed 96 placings of 6 pairs of endings, and has a work of separation of 5.87 J/m² for this one", "VRh₃ ends, before relaxing and in one cell of its face, in Rh₂, VRh at 1.3 Å, Rh₂ at 2.7 Å", "TaSi₂ ends, before relaxing and in one cell of its face, in Ta, Si₂ at 0.7 Å, Si at 1.3 Å, Ta₂ at 2.1 Å", "TaSi₂ is chiral, and the search may have laid it in either hand"], "other_endings": ["in the same DFT with TaSi₂ ending in Si₂, Si at 0.7 Å, Ta₂ at 1.4 Å, Si at 2.2 Å, which ranks 0.06 J/m² behind: contact potential +0.23 eV and work of separation 5.60 J/m², with a bare work function of 4.55 eV for TaSi₂ and Si–Rh nearest across (its joined cell's furthest atom, of Rh, moved 0.75 Å)", "in the same DFT with VRh₃ ending in VRh, Rh₂ at 1.3 Å, VRh at 2.7 Å and TaSi₂ ending in Si₂, Si at 0.7 Å, Ta₂ at 1.4 Å, Si at 2.2 Å, which ranks 0.40 J/m² behind: contact potential +0.23 eV and work of separation 5.25 J/m², with a bare work function of 4.32 eV for VRh₃, a bare work function of 4.55 eV for TaSi₂ and Si–Rh nearest across (its joined cell's furthest atom, of Rh, moved 0.71 Å)", "another pair of endings ties with the first, in this ranking or in the potential's alone, so its values could have come first"], "bonding": "shortest distance across 2.39 Å (Si–Rh, the film's atom first); contacts within 1.17 times their covalent radii and 0.7 Å of both atoms' shortest: Si–Rh 31.5 per nm² at 2.39–2.88 Å, Ta–Rh 21.6 per nm² at 2.60–3.00 Å, Si–V 3.3 per nm² at 2.63–2.83 Å, Ta–V 1.7 per nm² at 2.76 Å", "structure": {"cell_A": [[3.769, 5.331, 0.0], [-7.539, 5.331, 0.0], [0.0, 0.0, 38.4]], "symbols": "V Rh Rh Rh V Rh Rh Rh V Rh Rh Rh V Rh Rh Rh V Rh Rh Rh V Rh Rh Rh V Rh Rh Rh V Rh Rh Rh V Rh Rh Rh V Rh Rh Rh V Rh Rh Rh V Rh Rh Rh V Rh Rh Rh V Rh Rh Rh V Rh Rh Rh Si Si Si Ta Ta Si Si Si Ta Si Si Si Ta Ta Si Si Si Ta Si Si Si Ta Ta Si Si Si Ta Si Si Si Ta Ta Si Si Si Ta Si Si Si Ta Ta Si Si Si Ta Si Si Si Ta Ta Si Si Si Ta", "substrate_atoms": 60, "positions_from_the_learned_potential_A": [[-3.77, 8.0, 7.15], [-3.77, 5.33, 7.0], [-1.89, 9.31, 8.16], [-1.88, 6.68, 8.16], [-3.77, 5.33, 9.55], [-3.77, 7.99, 9.56], [-1.89, 6.66, 10.88], [-5.65, 4.0, 10.88], [-3.77, 8.0, 12.21], [-3.77, 5.33, 12.21], [-1.88, 9.33, 13.55], [-1.88, 6.66, 13.55], [-3.77, 5.33, 14.81], [-3.75, 7.99, 14.88], [-1.84, 6.65, 16.24], [-1.89, 9.32, 16.23], [-3.77, 7.96, 17.46], [-3.78, 5.37, 17.46], [-1.99, 9.38, 19.0], [-1.81, 6.69, 18.99], [-0.0, 2.67, 7.15], [-3.77, 10.66, 7.0], [1.88, 3.98, 8.16], [-5.65, 6.68, 8.16], [-0.0, 0.0, 9.55], [-0.0, 2.66, 9.56], [-5.65, 6.66, 10.88], [1.88, 4.0, 10.88], [-0.0, 2.67, 12.21], [0.0, 0.0, 12.21], [1.88, 4.0, 13.55], [-5.65, 6.66, 13.55], [-3.76, 10.66, 14.86], [-0.01, 2.67, 14.84], [-5.64, 6.67, 16.15], [1.9, 4.0, 16.23], [-0.01, 2.67, 17.3], [0.0, 0.1, 17.46], [2.17, 4.0, 19.02], [-5.67, 6.73, 18.8], [-0.0, 8.0, 7.15], [-0.0, 5.33, 7.0], [-1.89, 3.98, 8.16], [-1.88, 1.35, 8.16], [-0.0, 5.33, 9.55], [-0.0, 7.99, 9.56], [1.88, 6.66, 10.88], [-1.89, 4.0, 10.88], [0.0, 8.0, 12.21], [-0.0, 5.33, 12.21], [-1.88, 4.0, 13.55], [1.88, 6.66, 13.55], [-0.0, 5.33, 14.88], [-3.78, 2.67, 14.87], [1.82, 6.65, 16.24], [-1.9, 4.01, 16.19], [-3.76, 2.68, 17.4], [0.01, 5.22, 17.65], [-2.05, 3.96, 18.86], [1.85, 6.67, 19.03], [-3.73, 7.92, 31.4], [-0.05, 0.52, 31.4], [-3.78, 5.56, 30.9], [2.15, 4.05, 30.18], [-5.93, 4.38, 30.18], [-5.66, 6.89, 29.56], [-0.26, 0.39, 28.75], [-3.53, 8.05, 28.75], [-0.0, 2.89, 28.11], [2.22, 3.97, 27.47], [-5.99, 4.47, 27.47], [-5.66, 6.89, 26.83], [-3.45, 8.01, 26.07], [-0.33, 0.43, 26.07], [-0.0, 2.89, 25.33], [-5.93, 4.41, 24.65], [2.15, 4.04, 24.63], [-5.66, 6.89, 24.04], [-3.45, 7.98, 23.35], [-0.33, 0.47, 23.34], [-3.77, 5.54, 22.75], [2.18, 4.08, 21.92], [-5.97, 4.37, 21.96], [-5.65, 6.88, 21.33], [0.0, 0.18, 20.07], [-3.63, 8.08, 20.23], [0.02, 2.87, 20.07], [0.04, 5.25, 31.4], [-3.82, 3.19, 31.4], [-0.01, 2.89, 30.9], [-1.61, 6.72, 30.18], [-2.16, 1.72, 30.18], [-1.89, 4.22, 29.56], [-4.02, 3.06, 28.75], [0.24, 5.38, 28.75], [-3.77, 5.55, 28.11], [-1.55, 6.63, 27.47], [-2.22, 1.81, 27.47], [-1.89, 4.22, 26.83], [0.32, 5.35, 26.07], [-4.1, 3.1, 26.07], [-3.77, 5.56, 25.33], [-2.16, 1.74, 24.64], [-1.62, 6.7, 24.64], [-1.88, 4.23, 24.04], [0.32, 5.32, 23.34], [-4.1, 3.13, 23.35], [0.0, 2.88, 22.72], [-1.59, 6.75, 21.93], [-2.21, 1.73, 21.93], [-1.8, 4.26, 21.33], [-0.1, 8.07, 20.03], [0.15, 5.45, 20.21], [-3.81, 5.46, 20.1]], "relaxed_positions_A": [[-3.77, 8.0, 7.15], [-3.77, 5.33, 7.0], [-1.89, 9.31, 8.16], [-1.88, 6.68, 8.16], [-3.77, 5.33, 9.55], [-3.77, 7.99, 9.56], [-1.89, 6.66, 10.88], [-5.65, 4.0, 10.88], [-3.77, 8.0, 12.21], [-3.77, 5.33, 12.21], [-1.88, 9.33, 13.55], [-1.88, 6.66, 13.55], [-3.77, 5.33, 14.82], [-3.75, 7.99, 14.89], [-1.84, 6.64, 16.23], [-1.89, 9.32, 16.24], [-3.76, 7.95, 17.45], [-3.78, 5.37, 17.46], [-2.02, 9.4, 19.05], [-1.83, 6.68, 18.98], [-0.0, 2.67, 7.15], [-3.77, 10.66, 7.0], [1.88, 3.98, 8.16], [-5.65, 6.68, 8.16], [0.0, 0.0, 9.55], [-0.0, 2.66, 9.56], [-5.65, 6.66, 10.88], [1.88, 4.0, 10.88], [0.0, 2.67, 12.21], [0.0, 0.0, 12.21], [1.88, 4.0, 13.55], [-5.65, 6.66, 13.55], [-3.77, 10.65, 14.87], [-0.01, 2.67, 14.85], [-5.64, 6.67, 16.16], [1.9, 3.99, 16.25], [-0.01, 2.65, 17.34], [0.01, 0.09, 17.42], [2.2, 3.98, 19.02], [-5.68, 6.73, 18.8], [-0.0, 8.0, 7.15], [-0.0, 5.33, 7.0], [-1.89, 3.98, 8.16], [-1.88, 1.35, 8.16], [0.0, 5.33, 9.55], [-0.0, 7.99, 9.56], [1.88, 6.66, 10.88], [-1.89, 4.0, 10.88], [0.0, 8.0, 12.21], [0.0, 5.33, 12.21], [-1.88, 4.0, 13.55], [1.88, 6.66, 13.55], [0.0, 5.32, 14.91], [-3.77, 2.67, 14.87], [1.81, 6.65, 16.25], [-1.89, 3.99, 16.22], [-3.77, 2.66, 17.4], [-0.0, 5.24, 17.65], [-2.07, 3.97, 18.89], [1.87, 6.68, 19.02], [-3.72, 7.94, 31.47], [-0.04, 0.54, 31.47], [-3.77, 5.57, 30.98], [2.16, 4.07, 30.25], [-5.93, 4.4, 30.25], [-5.66, 6.9, 29.63], [-0.25, 0.41, 28.82], [-3.52, 8.06, 28.83], [0.0, 2.9, 28.19], [2.22, 3.98, 27.54], [-5.99, 4.49, 27.54], [-5.65, 6.91, 26.91], [-3.44, 8.03, 26.14], [-0.32, 0.45, 26.14], [0.0, 2.91, 25.39], [-5.93, 4.42, 24.7], [2.17, 4.06, 24.69], [-5.65, 6.9, 24.09], [-3.43, 7.99, 23.39], [-0.35, 0.49, 23.36], [-3.76, 5.56, 22.76], [2.22, 4.07, 21.96], [-5.98, 4.43, 21.99], [-5.66, 6.9, 21.33], [-0.04, 0.24, 20.14], [-3.61, 8.09, 20.27], [0.04, 2.92, 20.09], [0.05, 5.27, 31.47], [-3.81, 3.21, 31.47], [-0.0, 2.91, 30.98], [-1.61, 6.74, 30.25], [-2.16, 1.74, 30.25], [-1.89, 4.24, 29.63], [-4.02, 3.08, 28.82], [0.25, 5.4, 28.83], [-3.77, 5.57, 28.19], [-1.55, 6.65, 27.54], [-2.22, 1.83, 27.54], [-1.88, 4.24, 26.91], [0.33, 5.36, 26.14], [-4.09, 3.11, 26.14], [-3.77, 5.57, 25.39], [-2.17, 1.75, 24.69], [-1.61, 6.72, 24.69], [-1.88, 4.23, 24.08], [0.35, 5.33, 23.37], [-4.12, 3.15, 23.38], [0.01, 2.9, 22.74], [-1.57, 6.74, 21.93], [-2.22, 1.78, 21.97], [-1.78, 4.29, 21.34], [-0.14, 8.07, 20.03], [0.22, 5.47, 20.27], [-3.82, 5.47, 20.12]], "largest_force_eV_per_A": 0.052}, "run_times": ["structure search with the learned potential PET-MAD and D3 (114 atoms): 356 s on 16 vCPUs (AMD EPYC).", "r²SCAN+rVV10 relaxation of a slab in our DFT code, 7 runs (54 to 114 atoms): 35 to 317 s each on 16 vCPUs (AMD EPYC, Intel Xeon).", "r²SCAN+rVV10 single point of a slab in our DFT code, 7 runs (54 to 114 atoms): 48 to 317 s each on 16 vCPUs (AMD EPYC, Intel Xeon)."]}